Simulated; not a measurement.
{"series": "On GaF₃(01-12) at its fivefold site, a compound of Al hands one CH₃ to one Ga atom, and leaves with one of the surface's halogen atoms", "what_changes": "the ligands that stay", "about": "These values are gathered from the members' own records, and the series may have further members that aren't given here. A pair of members is compared in the methods that have both. The methods disagree on it if two put it in opposite orders, each by more than any stated margin, and it's otherwise too close to tell if one is within that margin. Signs are counted likewise. A percentage is null where the mean size is within the margin. Agreement between methods doesn't show that they're right.", "quantities": [{"quantity": "the adsorption energy, in eV", "methods_and_checks": ["A model of a step in thermal atomic layer etching. Materials and reagents are varied systematically, so this pair needn't be a known or workable etch. A star marks what is bound to the surface. Each gas is the one written molecule, though some would condense or form dimers, as those of Al and Ga do strongly. Plane-wave PAW DFT on slabs in the DFT code, with no zero-point terms. A learned potential proposed the structures, r²SCAN+rVV10 converged them, and any other method is a single point on those. This sort missed our check against the temperatures at which chlorosilanes begin to exchange Cl for F on fluoride powders, which tests only an order. Over 14 cases, the path's highest point over the free reagent in r²SCAN+rVV10 put 16 of 22 like pairs (73%) in the measured order, where the mark was 75% and chance gives 50%. No other reagent or sort of surface was tested. Si(CH₃)₄, which doesn't react, lay above SiCl₄ on 5 of the 5 fluorides that have both values, where the mark was 5 of 6. No single step's measured barrier was found. RPBE has no dispersion term, so can put a state that dispersion binds, as it does a large adsorbed molecule, far too high. The methods' agreement is therefore also counted without it. A search with twice the effort and another seed led DFT to a highest saddle or a product over 0.1 eV lower in 8 of 28 repeated cases (by up to 1.19 eV), and to another sort of outcome in 3. On bare oxides alone, it found a lower one in 4 of 7. "], "members": [{"member": "Al(CH₃)₃", "note": "F* + Al(CH₃)₃ → CH₃* + AlF(CH₃)₂. The gas is bound as an adduct, by its Al to the surface's F. A ligand has all but passed to the surface. Its own record lists a doubt.", "r²SCAN+rVV10": -2.54, "HSE06-D3(BJ)": -2.38, "rev-vdW-DF2": -2.24, "RPBE": -1.2, "ωB97M-V": -2.47}, {"member": "AlCl(CH₃)₂", "note": "F* + AlCl(CH₃)₂ → CH₃* + AlFCl(CH₃). The gas is bound as an adduct, by its Al to the surface's F.", "r²SCAN+rVV10": -2.33, "HSE06-D3(BJ)": -2.21, "rev-vdW-DF2": -2.0, "RPBE": -1.06, "ωB97M-V": -2.27}], "agreement": {"margin": 0.03, "all methods but RPBE": {"on_each_member's_sign": {"agree": 2, "disagree": 0}, "on_each_pair's_order": {"agree": 1, "disagree": 0}}, "all methods": {"on_each_member's_sign": {"agree": 2, "disagree": 0}, "on_each_pair's_order": {"agree": 1, "disagree": 0}}, "HSE06-D3(BJ) against r²SCAN+rVV10": {"on_each_member's_sign": {"agree": 2, "disagree": 0}, "on_each_pair's_order": {"agree": 1, "disagree": 0}, "mean_difference": 0.14, "mean_absolute_difference_as_percent_of_the_mean_size": 5.7, "mean_absolute_difference_in_changes_between_members_as_percent_of_their_mean_size": 19.0}, "rev-vdW-DF2 against r²SCAN+rVV10": {"on_each_member's_sign": {"agree": 2, "disagree": 0}, "on_each_pair's_order": {"agree": 1, "disagree": 0}, "mean_difference": 0.315, "mean_absolute_difference_as_percent_of_the_mean_size": 12.9, "mean_absolute_difference_in_changes_between_members_as_percent_of_their_mean_size": 14.3}, "ωB97M-V against r²SCAN+rVV10": {"on_each_member's_sign": {"agree": 2, "disagree": 0}, "on_each_pair's_order": {"agree": 1, "disagree": 0}, "mean_difference": 0.065, "mean_absolute_difference_as_percent_of_the_mean_size": 2.7, "mean_absolute_difference_in_changes_between_members_as_percent_of_their_mean_size": 4.8}, "RPBE against r²SCAN+rVV10": {"on_each_member's_sign": {"agree": 2, "disagree": 0}, "on_each_pair's_order": {"agree": 1, "disagree": 0}, "mean_difference": 1.31, "mean_absolute_difference_as_percent_of_the_mean_size": 53.6, "mean_absolute_difference_in_changes_between_members_as_percent_of_their_mean_size": 33.3}}}, {"quantity": "the reaction energy, in eV", "methods_and_checks": ["A model of a step in thermal atomic layer etching. Materials and reagents are varied systematically, so this pair needn't be a known or workable etch. A star marks what is bound to the surface. Each gas is the one written molecule, though some would condense or form dimers, as those of Al and Ga do strongly. Plane-wave PAW DFT on slabs in the DFT code, with no zero-point terms. A learned potential proposed the structures, r²SCAN+rVV10 converged them, and any other method is a single point on those. This sort missed our check against the temperatures at which chlorosilanes begin to exchange Cl for F on fluoride powders, which tests only an order. Over 14 cases, the path's highest point over the free reagent in r²SCAN+rVV10 put 16 of 22 like pairs (73%) in the measured order, where the mark was 75% and chance gives 50%. No other reagent or sort of surface was tested. Si(CH₃)₄, which doesn't react, lay above SiCl₄ on 5 of the 5 fluorides that have both values, where the mark was 5 of 6. No single step's measured barrier was found. RPBE has no dispersion term, so can put a state that dispersion binds, as it does a large adsorbed molecule, far too high. The methods' agreement is therefore also counted without it. A search with twice the effort and another seed led DFT to a highest saddle or a product over 0.1 eV lower in 8 of 28 repeated cases (by up to 1.19 eV), and to another sort of outcome in 3. On bare oxides alone, it found a lower one in 4 of 7. "], "members": [{"member": "Al(CH₃)₃", "note": "F* + Al(CH₃)₃ → CH₃* + AlF(CH₃)₂. Its own record lists a doubt.", "r²SCAN+rVV10": -0.55, "HSE06-D3(BJ)": -0.52, "rev-vdW-DF2": -0.71, "RPBE": -0.48, "ωB97M-V": -0.59}, {"member": "AlCl(CH₃)₂", "note": "F* + AlCl(CH₃)₂ → CH₃* + AlFCl(CH₃).", "r²SCAN+rVV10": -0.39, "HSE06-D3(BJ)": -0.35, "rev-vdW-DF2": -0.55, "RPBE": -0.31, "ωB97M-V": -0.42}], "agreement": {"margin": 0.03, "all methods but RPBE": {"on_each_member's_sign": {"agree": 2, "disagree": 0}, "on_each_pair's_order": {"agree": 1, "disagree": 0}}, "all methods": {"on_each_member's_sign": {"agree": 2, "disagree": 0}, "on_each_pair's_order": {"agree": 1, "disagree": 0}}, "HSE06-D3(BJ) against r²SCAN+rVV10": {"on_each_member's_sign": {"agree": 2, "disagree": 0}, "on_each_pair's_order": {"agree": 1, "disagree": 0}, "mean_difference": 0.035, "mean_absolute_difference_as_percent_of_the_mean_size": 7.4, "mean_absolute_difference_in_changes_between_members_as_percent_of_their_mean_size": 6.3}, "rev-vdW-DF2 against r²SCAN+rVV10": {"on_each_member's_sign": {"agree": 2, "disagree": 0}, "on_each_pair's_order": {"agree": 1, "disagree": 0}, "mean_difference": -0.16, "mean_absolute_difference_as_percent_of_the_mean_size": 34.0, "mean_absolute_difference_in_changes_between_members_as_percent_of_their_mean_size": 0.0}, "ωB97M-V against r²SCAN+rVV10": {"on_each_member's_sign": {"agree": 2, "disagree": 0}, "on_each_pair's_order": {"agree": 1, "disagree": 0}, "mean_difference": -0.035, "mean_absolute_difference_as_percent_of_the_mean_size": 7.4, "mean_absolute_difference_in_changes_between_members_as_percent_of_their_mean_size": 6.2}, "RPBE against r²SCAN+rVV10": {"on_each_member's_sign": {"agree": 2, "disagree": 0}, "on_each_pair's_order": {"agree": 1, "disagree": 0}, "mean_difference": 0.075, "mean_absolute_difference_as_percent_of_the_mean_size": 16.0, "mean_absolute_difference_in_changes_between_members_as_percent_of_their_mean_size": 6.2}}}]}